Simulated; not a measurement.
{"formula": "Cd3SeS2", "space_group": "Fdd2", "property": "point defect", "of": {"defect": "Cd vacancy", "site": ["Cd", "16b", 0.007, 0.0815, 0.5045]}, "method": {"name": "r²SCAN+rVV10 supercell at one k-point, searched from several starting structures in PBEsol, corrected for its size, and set against HSE06's band edges", "program": "VASP 6.6.1, with our DFT code for the band edges and the permittivity, and pydefect 0.10.1 for the correction", "known_error": "This sort of defect wasn't checked systematically, but donors' levels deeper than 0.1 eV were 0.4 eV from measured ones on average, and anion vacancies' 0.6 eV, and localised holes were up to 0.8 eV too deep; formation energies were 0.5 eV off for Schottky and Frenkel pairs, nearly all in halides, and a like calculation of neutral oxygen vacancies was 0.8 eV off."}, "notes": ["At a charge of 0 or above, the vacancy's holes can bond the anions around it in many ways. So further starting structures brought those anions together, or moved one towards the empty site. The most promising new structures, if any, were also relaxed in r²SCAN+rVV10, and count where it finds them clearly lower. A still lower one isn't ruled out.", "The remaining notes are on the crystal's structure and ground state.", "The gap in r²SCAN+rVV10 is typically 20 to 30% too narrow, by our tests."], "caution": "Some of these results are doubtful; see the notes after them.", "values": {"host_band_gap_eV": 1.89, "stable_charges": [2, 0, -1, -2], "further_charges_may_be_stable": true, "transition_levels": [{"charges": "+2/0", "above_valence_band_eV": 0.52, "below_conduction_band_eV": 1.37}, {"charges": "0/-1", "above_valence_band_eV": null, "below_conduction_band_eV": null}, {"charges": "-1/-2", "above_valence_band_eV": 1.09, "below_conduction_band_eV": 0.8, "kind": "hole localised at the defect"}], "formation_energy_with_fermi_level_at_valence_band_top_eV": {"+4": 1.8, "+3": 1.51, "+2": 1.35, "0": 2.38, "-1": 2.96, "-2": 4.05}, "formation_energy_with_fermi_level_in_mid_gap_eV": 2.01, "growth_for_these_energies": {"favours_the_defect": "most", "chemical_potentials_from_elements_at_0_K_eV": {"Cd": -1.45}, "in_equilibrium_with": ["elemental Se", "solid CdSe from the Materials Project"]}, "opposite_growth": {"chemical_potentials_from_elements_at_0_K_eV": {"Cd": 0.0}, "in_equilibrium_with": ["elemental Cd"], "adds_to_formation_energy_eV": 1.45}, "unpaired_electrons": {"+2": 0, "0": 0, "-1": 1, "-2": 0}, "capture_of_a_carrier": {"charge_before": -1, "captures": "electron", "zero_phonon_line_eV": 0.8, "relaxation_energy_eV": 0.53, "mean_phonon_energy_meV": 16, "huang_rhys_factor": 33.5, "classical_barrier_to_nonradiative_capture_eV": 0.03, "emission_peak_if_radiative_eV": null, "emission_width_at_300_K_eV": null}}, "structure": {"cell": {"a": 8.391, "b": 25.18, "c": 11.857}, "sites": [["Cd", "16b", 0.0003, 0.2462, 0], ["Cd", "16b", 0.007, 0.0815, 0.5045], ["Cd", "16b", 0.0073, 0.4174, 0.5066], ["Se", "16b", 0.0007, 0.3317, 0.1283], ["S", "8a", 0, 0, 0.1292], ["S", "8a", 0, 0, 0.6293], ["S", "16b", 0.0004, 0.1656, 0.1284]], "relaxed_in": "r²SCAN+rVV10", "starting_structure": "a calculated one from the Alexandria database"}, "ground_state": {"method": "r²SCAN+rVV10", "program": "our DFT code", "energy_above_hull_meV_per_atom": 5, "magnetic_order": "none"}, "notes_on_the_results": {"notes": ["Charges from +4 to −2 were calculated, in a supercell of 72 atoms whose images lie 11.9 Å apart. There, at one mean-value k-point, away from Γ, VASP relaxed 44 defect structures with PBEsol, and then, with r²SCAN+rVV10, the best at each charge that the defect held. A relaxation stops, often at its first step in the second functional, once it is predicted to gain under 4 meV more in the first or 8 meV in the second, and that gain is counted. One that runs out of steps may have up to 50 meV left. The size correction (after Kumagai and Oba) uses a static permittivity of 9.3. Of three sites it is on the one that is lowest at a charge of −2, by 0.06 and 0.07 eV in PBEsol. Its other charges were started only there, and on another site its levels may differ.", "Aligned by the mean electrostatic potential, HSE06's valence-band top lies 0.33 eV below r²SCAN+rVV10's, and its conduction-band bottom 0.26 eV above r²SCAN+rVV10's, whose gap is 1.31 eV with the supercell's settings. Unless it is said below, a deep level stays put while those edges move, so its depth changes by that edge's shift.", "The level (+2/0) takes more than one electron at once, and there the charge +1 lies at most 0.52 eV higher (which is what a free hole adds to the charge of 0), so the size of any negative U isn't known. The level (0/−1) isn't settled, since if the localised hole comes out too deep, it comes out too near the valence band. The crossing (0/−2) doesn't depend on that, and lies 0.83 eV above the valence-band top. At the level (−1/−2) the hole is localised on a single Se (one with 3 Cd neighbours). Its energy is taken from the orbital that it empties, in the distorted cell with that orbital filled, since r²SCAN would spread it out, and moves with the valence-band top from r²SCAN to HSE06.", "At a charge of −2, its 2 nearest S (at first 2.53 Å away) move about 0.2 Å inwards, and its 2 nearest Se (at first 2.63 Å away) move about 0.3 Å inwards. At a charge of 0, one Se atom nearby moves 1.0 Å towards the site, and then has 1 Se at 2.41 Å and 2 Cd at 2.70 Å, while one other Se atom moves 0.9 Å towards the site. At a charge of +2, one Se atom nearby moves 3.2 Å, into the empty site, and then has 2 S at 2.45 to 2.49 Å and 1 Se at 2.57 Å. At a charge of −1 the defect has the localised hole. 71% of its orbital is on one Se. The Se's 3 bonds to Cd, of 2.59 Å, lengthen by 0.09 Å. The Se moves 0.46 Å relative to those neighbours.", "At a charge of +4 it or the atoms near it can rearrange, but the best such structure that was found misses being stable by 0.45 eV where it comes nearest: one Se atom nearby moves 2.3 Å, into the empty site, and then has 1 S at 2.25 Å and 1 Se at 2.29 Å, while one other Se atom moves 2.0 Å towards the site, and 4 atoms have between them formed 2 S–Se bonds of 2.25 Å and 1 Se–Se bond of 2.29 Å.", "These energies put the crystal 5 meV per atom above its competing phases of other formulas, which is within the functional's error, so it is taken as level with them, which narrows the chemical potentials' range or fixes them.", "At a charge of −1 the defect can capture an electron from the conduction-band bottom, which frees 0.80 eV. The atoms then move, by 7.0 amu^½ Å in mass-weighted distance, and give 0.53 eV to phonons, so the emission peaks at 0.27 eV. Of that relaxation, 0.11 eV is the correction for the cell's size, mostly for the ions' polarisation beyond it. The motion and its forces are only those within the cell. By the forces that set off that motion, the phonons' mean energy is 16 meV, and so the Huang–Rhys factor is 33. That makes the band 0.22 eV wide at half its height in the cold, and 0.40 eV at 300 K. The two states' parabolas cross 0.03 eV up, which is the classical barrier to capture without light. Any error in HSE06's gap passes into these energies. Stiff modes rule the phonons' mean energy, so the Huang–Rhys factor is a lower bound. By these energies so much of what the capture frees goes to phonons that it would hardly give light, so its peak and width are only for information. In our tests in GaN, this method's emission peaks were 0.15 to 0.9 eV too low.", "These numbers aren't settled, and are only for information. Counted from the valence-band top, the runs put the level (0/−1) at 0.57 eV.", "The size correction reaches 2.0 eV, so the energy at a charge of +4 is less sure. The charge −1 is stable by only 0.26 eV, which is within this method's error, so it may not be stable at all. At a charge of +2 it has in effect become Se on Cd's site beside a vacancy of Se. No barrier to that change was calculated, so a plain vacancy may persist, with other levels. Only the nearest neighbours are listed, so longer bonds may be left out."]}, "run_times": {"this_property": ["Our DFT code, r²SCAN single point (24 atoms, 25 k-points): 76 s on 4 vCPUs (AMD EPYC).", "Our DFT code, r²SCAN single point (24 atoms, 75 k-points): 25 s on 16 vCPUs (AMD EPYC).", "Our DFT code, r²SCAN single point with band energies (24 atoms, 25 k-points, bands at 33 k-points): 31 s on 16 vCPUs (AMD EPYC).", "Our DFT code, r²SCAN single point with band energies (24 atoms, 25 k-points, bands at 4 k-points): 43 s on 4 vCPUs (AMD EPYC).", "Our DFT code, HSE06 single point (24 atoms, 32 k-points): 5.1 min on 32 vCPUs (AMD EPYC).", "Our DFT code, r²SCAN single point with band energies (24 atoms, 32 k-points, bands at 4 k-points): 32 s on 4 vCPUs (AMD EPYC).", "Our DFT code, r²SCAN DFPT Γ-point phonons, permittivity and Born charges with their ground state (24 atoms, 48 k-points, 160-point k-mesh for the density and further k-points of its own for the field's response): 8.0 min on 16 vCPUs (AMD EPYC).", "pydefect, finite-size charge corrections, 47 runs: 2 to 3 s each on 4 vCPUs (AMD EPYC), summing to 1.8 min.", "Its runs, timed or not, include those on the perfect crystal, and any on an element, but not those behind its hull of competing phases."]}}